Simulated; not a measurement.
{"formula": "Y12Ni6Sn", "space_group": "Im-3", "property": "surface energy and work function", "of": {"face": "(2 1 1)", "termination": "Y, with half a plane of Y at 0.29 Å and Ni at 0.80 Å beneath it as cut"}, "method": {"name": "r²SCAN on a slab", "program": "dft", "known_error": "In our r²SCAN tests on four faces of Fe and Ni, work functions were 0.25 to 1.0 eV too low, and Fe's mean surface energy matched measurement; other magnets' are untested."}, "notes": ["The slab was started in the crystal's magnetic order, and no other was tried at the face.", "The surface stress is rough: in our test on one face of a metal, it went from 0.8 to 1.9 N/m with the mesh and the thickness.", "The cut isn't flat, but goes round some atoms.", "The cut breaks 24.1 Y–Y (3.58 to 3.68 Å), 6.9 Y–Ni (2.90 Å), 6.9 Y–Sn (3.49 Å) and 1.7 Ni–Ni (2.34 Å) bonds per nm², for the two new faces together.", "The slab is bare and stoichiometric. A learned potential (PET-OMat) chose its cut and starting positions, from which r²SCAN relaxed it. A reconstruction may have been missed, and no other thickness was tried.", "The values leave out spin–orbit coupling."], "caution": "The crystal's structure or ground state is in some doubt; see the notes after the results.", "values": {"surface_energy_J_per_m2": 1.18, "work_function_eV": 3.05, "tensile_surface_stress_averaged_over_directions_N_per_m": 0.8, "outer_atoms_move_out_from_slab_middle_A": {"Y": -0.16}}, "structure": {"cell": {"a": 9.735}, "sites": [["Y", "24g", 0, 0.189, 0.3045], ["Ni", "12e", 0.1203, 0, 0.5], ["Sn", "2a", 0, 0, 0]], "relaxed_in": "r²SCAN", "starting_structure": "a calculated one from the Materials Cloud three-dimensional crystals database, as copied in the data set Massive Atomic Diversity", "slab": {"atoms": 57, "thickness_A": 11.9, "surface_cell": {"a": 8.43, "b": 13.77, "gamma": 90.0}}}, "ground_state": {"method": "r²SCAN", "program": "dft", "energy_above_hull_meV_per_atom": 0, "magnetic_order": "ferromagnetic", "kind_of_order_is_decided_in_this_method": false}, "notes_on_the_results": {"notes": ["The remaining notes are on the crystal's structure and ground state.", "The magnetic order is undecided, since a rougher run with opposed spins, which are slight within the atomic spheres, ended near or below parallel spins and wasn't followed up. DFT often gives a metal weak moments that the real one lacks, so this one's may not be real."]}, "run_times": {"this_property": ["The learned potential PET-OMat, first guess at the structure, which DFT may not use (19 atoms): 11 s on 4 vCPUs (Intel Xeon).", "The learned potential PET-OMat, screening and relaxations of candidate slabs, 4 runs (at most 96 atoms): from 45 s (1 face) to 2.9 min (8 faces) on 16 vCPUs, summing to 5.6 min.", "r²SCAN relaxation in a fixed cell, 5 runs (spin-polarised, cell with vacuum): from 4.2 min (57 atoms, 16 k-points, 5 steps) to 38 min (76 atoms, 15 k-points, 11 steps) on 16 vCPUs (AMD EPYC), summing to 65 min.", "r²SCAN single point, 9 runs (spin-polarised): from 3.6 min (19 atoms, 504 k-points) to 15 min (76 atoms, 28 k-points, cell with vacuum) on 16 vCPUs (AMD EPYC), summing to 77 min.", "Together these used 39 vCPU-hours.", "These runs were for 5 cuts of its faces together."]}}